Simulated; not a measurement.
{"formula": "ScPdAu", "space_group": "Cmcm", "property": "orbital make-up of the electronic states", "method": {"name": "r²SCAN, with Löwdin's projections of the states", "program": "our DFT code", "known_error": "In our tests on 61 crystals, our DFT code and VASP agreed within 0.05 eV on a centre and 1 point on a share nine times in ten, but another choice of orbitals often changes a share by 10 to 60% of itself, and typically moves a centre by 0.1 eV, or by 0.3 for an early metal's d and 0.7 for a metal's p."}, "notes": ["Our DFT code projects the states on free atoms' orbitals, made orthogonal by Löwdin's method, and our own script averages over energy, so counts and shares are approximate.", "A shell's centre is the mean energy of the middle 80% of its filled states, over all its element's atoms, and its marks are the means around their 10% and 90% points. Its count includes its share of the bonds, so a formally empty shell has one too.", "Energies are from the Fermi level, and states are counted down to −12 eV, or −17 for Sc 3d. A shell may have gaps between its marks, so its centre is a mean and needn't be a level. Weight in a distant band can pull a mark far out, and the centre too.", "Densities of states are of both spins, and are converged to about 5%, except beside narrow peaks and in dips. Those at the Fermi level are averaged over about 0.1 eV, so beside a steep edge they take in its tail.", "The rest of the states lies in shells that aren't named, such as most elements' outer s, or in no orbital, as between the atoms. Most metals' empty p shells aren't projected on, so their neighbours' counts and shares take in part of that weight.", "The d shell of Sc is wide enough to take in part of the neighbours' states, so its weight in the filled states and at the Fermi level can be too high.", "These states are calculated without spin–orbit coupling, which would split Au 5d."], "structure": {"cell": {"a": 4.518, "b": 8.497, "c": 5.553}, "sites": [["Sc", "4c", 0, 0.31, 0.25], ["Pd", "4a", 0, 0, 0], ["Au", "4c", 0, 0.631, 0.25]], "relaxed_in": "r²SCAN", "starting_structure": "a calculated one from the Alexandria database"}, "values": {"filled_shells": {"Sc 3d": {"electrons_per_atom": 1.8, "centre_eV": -2.76, "lower_mark_eV": -5.9, "upper_mark_eV": -0.2}, "Pd 4d": {"electrons_per_atom": 9.4, "centre_eV": -2.83, "lower_mark_eV": -4.9, "upper_mark_eV": -1.6}, "Au 5d": {"electrons_per_atom": 9.6, "centre_eV": -5.42, "lower_mark_eV": -6.1, "upper_mark_eV": -3.7}}, "states_at_the_fermi_level_per_eV_per_atom": 0.55, "mean_states_per_eV_per_atom_in_ranges_from_the_fermi_level": {"−1.5 to 0 eV": 0.46, "−0.3 to 0 eV": 0.53, "0 to 0.3 eV": 0.54, "0 to 1.5 eV": 0.71}, "shares_at_the_fermi_level_percent": {"Sc 3d": 51, "Pd 4d": 14, "Au 5d": 3, "the rest": 32}, "states_at_the_fermi_level_per_eV_per_atom_of_its_element": {"Sc 3d": 0.83, "Pd 4d": 0.23, "Au 5d": 0.05}}, "ground_state": {"method": "r²SCAN", "program": "our DFT code", "energy_above_hull_meV_per_atom": 85, "magnetic_order": "none"}, "notes_on_the_results": {"notes": ["Within 1.5 eV of the Fermi level the density of states, per eV and atom and averaged over about 0.1 eV, is highest (0.97) at +1.35 eV. Within 1.5 eV of the Fermi level it is lowest (0.31) at −0.75 eV."]}, "run_times": {"this_property": ["Our DFT code, r²SCAN single point with density of states (6 atoms, 567 k-points, 3,468-point k-mesh for the density of states): 21 s on 16 vCPUs (Intel Xeon)."]}}